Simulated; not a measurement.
{"material": "amorphous SiO₂/largely crystalline HfO₂ with an oxide layer of 50% Be and 50% Ga", "family": "dipole layers between amorphous silica and largely crystalline hafnia", "design": {"dopant": "Be", "codopant": "Ga", "share": 50}, "added_cations_1e14_per_cm2": {"Be": 3.63, "Ga": 3.63}, "method": "Learned potentials made this structure. NEP89 quenched the two films, and PET-MAD relaxed them, and then, with every mass set to 25 u, melted the middle of the stack at 5000 K, held it at 3200 K for 4.5 ps, cooled it to 1400 K in 9 ps and then to 100 K, and relaxed it. r²SCAN at 500 eV (PAW, Γ point, dipole correction) then relaxed it for up to 12 steps, towards 0.12 eV/Å. Atoms tagged 0 stayed where the potentials put them, and those tagged 2 moved as one body. The undoped stacks' and crystalline oxides' values were calculated beforehand in the DFT code, with the same PAW files. A threshold shift is the vacuum step of a blank, which is the same stack with a layer of HfO₂, less this stack's.", "check_against_measurements": "This method missed its check: for six elements, differences between mean shifts were 0.32 V off, where 0.25 was allowed and predicting no change gives 0.44. That supports a large change's direction, and not its size. The other quantities are unchecked. No measured shift was compared for Be. No measured shift was compared for Ga.", "limits": "There is no silicon channel, gate metal or fixed charge, and the layer was put at the interface by hand. The potentials have no explicit long-range electrostatics. PET-MAD's energies favour large dipoles more than r²SCAN's do, so it probably exaggerates differences between layers. The slab's free faces can set its gap. The melt's height is fixed by an assumed volume for each oxide, which the added thickness mostly repeats.", "note": "This is one small glass. Its step scatters from glass to glass by 0.6 to 1.2 V, depending on the layer, so only the mean of many is a prediction. A state's shares are as the DFT code divides it among the atoms, and another division would give other shares.", "zero_of_the_shifts": "The blank only adds HfO₂ to HfO₂, which should shift nothing, yet its vacuum step lies 0.26 ± 0.05 V from that of the stack with no layer, for an unknown cause. So the zero of these shifts is unsure by about that much, and those from the blank were mostly more negative than the measured ones.", "threshold_shift_of_all_cells_V": {"mean": 0.03, "standard_error": 0.076, "cells": 126, "mean_from_the_stack_with_no_layer": 0.293}, "r2SCAN": {"vacuum_step_hafnia_less_silica_eV": -2.348, "slab_gap_eV": 3.979, "highest_filled_state_shares": {"O": 0.95, "Si": 0.03, "Hf": 0.0, "Ga": 0.0, "Be": 0.02}, "lowest_empty_state_shares": {"O": 0.39, "Si": 0.0, "Hf": 0.6, "Ga": 0.0, "Be": 0.0}, "threshold_shift_V": 1.332, "largest_force_left_eV_per_angstrom": 0.078, "dopants": {"Be": {"effective_coordination_number": 2.92, "oxygen_bond_angstrom": 1.554, "share_of_its_oxygens_on_Si": 0.55, "share_of_its_oxygens_on_Hf": 0.64}, "Ga": {"effective_coordination_number": 4.4, "oxygen_bond_angstrom": 1.879, "share_of_its_oxygens_on_Si": 0.22, "share_of_its_oxygens_on_Hf": 0.78}}, "Si_O_Si_bridges": 42, "oxygens_on_one_Si": 12, "O_O_bonds": 0}, "structure_from_the_learned_potentials": {"cell_angstrom": [10.5, 10.5, 28.0], "elements": "O Si O O O Si Si Si Si O O Si O O O O Si O O O O O O Si O Si O O O O O Si O O O O Si O O Si O O Si O Si Si O O O Si Si Si Si O Si Si O Si O O O Si Si O O O O O O O O O O Hf O O O Hf Hf Hf O O O Hf O O O O Hf Hf Hf Hf O Hf Hf O O O O O Hf Hf O O O Hf Hf Hf O O O O O O O Hf O O O O O O O Hf O O Hf Hf Hf O O Hf O O O O Hf O O O O O O Hf Ga Ga O O Ga Ga Be O O Be O O O O O Be Be O", "tags": "100111011111110000011000110101110111101010111000010100011101000001110001222211122121211111112122112221212221222211121112211212122111221122112212111111111111111111", "positions_angstrom": [[1.993, 3.128, 15.362], [4.524, 10.298, 5.732], [1.972, 4.996, 6.278], [3.677, 0.375, 9.648], [2.57, 4.919, 10.675], [4.491, 1.425, 10.637], [3.104, 3.962, 6.848], [8.28, 7.206, 11.15], [5.41, 7.376, 10.465], [0.746, 8.278, 10.392], [7.865, 6.338, 12.447], [9.98, 1.374, 12.045], [6.033, 0.836, 10.576], [7.678, 2.384, 9.425], [4.598, 0.019, 7.37], [3.506, 0.895, 5.068], [0.924, 6.164, 6.743], [7.426, 4.479, 6.125], [9.435, 8.549, 8.442], [0.512, 5.71, 12.09], [6.992, 7.383, 10.223], [1.912, 10.171, 6.673], [0.801, 6.593, 8.312], [9.848, 1.529, 6.076], [8.936, 8.585, 11.671], [7.356, 4.779, 12.45], [3.828, 8.836, 5.508], [8.352, 1.321, 11.836], [4.62, 3.964, 6.181], [5.144, 0.201, 14.558], [4.402, 3.027, 10.188], [10.361, 7.483, 9.276], [3.237, 8.404, 8.026], [9.856, 6.931, 16.036], [6.058, 4.509, 13.316], [3.484, 9.399, 13.272], [0.031, 8.958, 11.704], [7.57, 10.186, 7.325], [8.645, 3.963, 12.989], [2.565, 8.672, 6.552], [0.112, 2.657, 11.282], [9.697, 3.078, 6.483], [2.403, 4.507, 14.703], [2.845, 6.813, 12.628], [3.97, 7.834, 13.15], [2.15, 1.126, 5.951], [9.974, 0.565, 7.389], [9.91, 5.659, 6.359], [6.497, 2.114, 6.712], [3.886, 4.557, 9.813], [7.138, 0.727, 6.141], [7.597, 1.13, 10.418], [8.919, 4.444, 6.831], [8.658, 4.427, 8.449], [4.135, 9.626, 8.654], [7.38, 3.949, 9.322], [5.03, 8.678, 9.595], [2.111, 5.49, 12.086], [6.092, 4.233, 8.327], [0.22, 0.047, 11.517], [2.488, 2.455, 6.847], [8.942, 10.105, 8.207], [6.124, 3.7, 6.784], [1.508, 7.546, 6.069], [8.492, 1.073, 5.297], [7.182, 4.494, 10.819], [8.513, 0.031, 9.683], [9.352, 6.523, 10.12], [3.309, 4.565, 8.313], [6.03, 0.002, 5.196], [0.724, 1.404, 5.219], [4.1, 1.287, 12.175], [3.641, 2.759, 21.114], [5.391, 3.876, 21.395], [0.145, 5.286, 20.913], [5.385, 5.247, 22.864], [1.995, 9.188, 19.295], [8.967, 2.975, 17.5], [7.23, 0.183, 18.846], [7.144, 1.293, 22.504], [7.142, 0.036, 20.922], [1.58, 6.389, 18.75], [1.89, 10.497, 22.876], [7.418, 5.631, 18.762], [7.139, 8.01, 21.105], [3.981, 4.963, 15.011], [2.056, 1.155, 18.764], [1.333, 5.618, 15.165], [10.2, 0.675, 15.355], [3.651, 10.326, 18.768], [0.178, 0.255, 18.818], [3.408, 9.69, 15.419], [3.63, 5.287, 20.913], [3.318, 5.102, 18.721], [8.895, 3.875, 21.398], [8.888, 5.25, 22.865], [1.731, 3.999, 19.301], [8.936, 4.104, 19.299], [8.897, 10.497, 22.874], [5.392, 10.498, 22.878], [5.389, 9.128, 21.405], [1.875, 7.93, 17.575], [3.638, 0.035, 20.921], [7.346, 4.271, 17.26], [0.144, 2.76, 21.116], [3.635, 6.538, 22.498], [1.892, 3.877, 21.401], [2.368, 2.028, 16.903], [0.143, 0.038, 20.917], [0.138, 8.012, 21.108], [5.395, 2.44, 22.924], [1.884, 7.69, 22.928], [0.21, 1.68, 17.126], [7.024, 7.184, 17.637], [5.471, 9.685, 19.312], [3.643, 1.29, 22.504], [3.598, 8.923, 17.323], [8.783, 9.343, 19.201], [8.379, 1.713, 15.87], [1.894, 2.44, 22.932], [5.39, 7.688, 22.926], [1.834, 0.456, 15.534], [5.422, 4.588, 19.081], [7.137, 6.54, 22.494], [4.051, 0.794, 16.908], [7.134, 5.286, 20.909], [8.712, 8.196, 17.322], [8.89, 9.128, 21.401], [0.144, 1.289, 22.505], [8.943, 1.407, 18.867], [1.828, 8.312, 15.584], [6.391, 1.073, 15.898], [7.146, 2.761, 21.111], [8.885, 7.69, 22.925], [6.369, 1.794, 17.894], [2.383, 4.262, 13.112], [1.888, 9.128, 21.402], [3.637, 8.011, 21.114], [0.185, 9.225, 17.547], [3.51, 6.376, 17.159], [1.888, 5.248, 22.875], [8.893, 2.44, 22.931], [9.415, 9.376, 15.309], [0.138, 6.542, 22.498], [10.146, 4.178, 12.062], [0.174, 8.047, 14.768], [0.616, 8.463, 13.102], [3.708, 3.469, 17.559], [5.595, 3.468, 17.441], [0.093, 5.258, 18.96], [4.01, 6.402, 15.695], [5.664, 2.952, 15.571], [9.234, 6.621, 18.675], [4.397, 0.204, 13.13], [5.147, 7.725, 12.048], [4.317, 7.618, 14.754], [4.801, 5.913, 10.076], [7.259, 9.929, 16.984], [10.296, 4.462, 17.125], [0.097, 5.549, 16.059], [5.286, 4.088, 14.527], [10.235, 1.49, 13.635]]}, "structure_after_r2SCAN": {"cell_angstrom": [10.5, 10.5, 28.0], "elements": "O Si O O O Si Si Si Si O O Si O O O O Si O O O O O O Si O Si O O O O O Si O O O O Si O O Si O O Si O Si Si O O O Si Si Si Si O Si Si O Si O O O Si Si O O O O O O O O O O Hf O O O Hf Hf Hf O O O Hf O O O O Hf Hf Hf Hf O Hf Hf O O O O O Hf Hf O O O Hf Hf Hf O O O O O O O Hf O O O O O O O Hf O O Hf Hf Hf O O Hf O O O O Hf O O O O O O Hf Ga Ga O O Ga Ga Be O O Be O O O O O Be Be O", "tags": "100111011111110000011000110101110111101010111000010100011101000001110001222211122121211111112122112221212221222211121112211212122111221122112212111111111111111111", "positions_angstrom": [[2.138, 3.024, 15.327], [4.524, 10.298, 5.732], [1.972, 4.996, 6.278], [3.656, 0.364, 9.651], [2.518, 4.943, 10.668], [4.475, 1.419, 10.633], [3.104, 3.962, 6.848], [8.277, 7.167, 11.157], [5.404, 7.359, 10.456], [0.735, 8.251, 10.407], [7.866, 6.296, 12.455], [9.952, 1.337, 12.059], [6.022, 0.856, 10.526], [7.714, 2.378, 9.418], [4.598, 0.019, 7.37], [3.506, 0.895, 5.068], [0.924, 6.164, 6.743], [7.426, 4.479, 6.125], [9.435, 8.549, 8.442], [0.515, 5.67, 12.209], [6.988, 7.333, 10.229], [1.912, 10.171, 6.673], [0.801, 6.593, 8.312], [9.848, 1.529, 6.076], [8.928, 8.544, 11.696], [7.355, 4.737, 12.449], [3.828, 8.836, 5.508], [8.324, 1.297, 11.842], [4.62, 3.964, 6.181], [5.213, 0.161, 14.562], [4.355, 3.028, 10.212], [10.353, 7.475, 9.275], [3.237, 8.404, 8.026], [9.978, 6.867, 16.063], [6.055, 4.45, 13.304], [3.525, 9.365, 13.302], [0.019, 8.934, 11.711], [7.57, 10.186, 7.325], [8.634, 3.928, 13.023], [2.565, 8.672, 6.552], [0.099, 2.63, 11.334], [9.697, 3.078, 6.483], [2.514, 4.432, 14.7], [2.84, 6.803, 12.653], [3.994, 7.794, 13.157], [2.15, 1.126, 5.951], [9.974, 0.565, 7.389], [9.91, 5.659, 6.359], [6.497, 2.114, 6.712], [3.846, 4.556, 9.824], [7.138, 0.727, 6.141], [7.591, 1.125, 10.404], [8.919, 4.444, 6.831], [8.658, 4.427, 8.449], [4.135, 9.626, 8.654], [7.384, 3.937, 9.312], [5.035, 8.673, 9.599], [2.115, 5.47, 12.115], [6.092, 4.233, 8.327], [0.183, 0.022, 11.501], [2.488, 2.455, 6.847], [8.942, 10.105, 8.207], [6.124, 3.7, 6.784], [1.508, 7.546, 6.069], [8.492, 1.073, 5.297], [7.188, 4.46, 10.822], [8.503, 0.014, 9.687], [9.364, 6.5, 10.135], [3.309, 4.565, 8.313], [6.03, 0.002, 5.196], [0.724, 1.404, 5.219], [4.135, 1.247, 12.182], [3.754, 2.726, 21.143], [5.504, 3.843, 21.424], [0.258, 5.253, 20.942], [5.498, 5.214, 22.893], [2.113, 9.13, 19.324], [9.08, 2.916, 17.522], [7.33, 0.122, 18.871], [7.257, 1.26, 22.534], [7.255, 0.004, 20.952], [1.684, 6.336, 18.781], [2.003, 10.464, 22.906], [7.526, 5.573, 18.788], [7.252, 7.977, 21.134], [4.076, 4.896, 15.046], [2.168, 1.085, 18.775], [1.457, 5.526, 15.212], [10.261, 0.604, 15.385], [3.764, 10.261, 18.775], [0.286, 0.208, 18.843], [3.48, 9.636, 15.432], [3.743, 5.254, 20.942], [3.423, 5.042, 18.735], [9.008, 3.842, 21.427], [9.001, 5.217, 22.894], [1.835, 3.945, 19.321], [9.054, 4.054, 19.328], [9.01, 10.464, 22.904], [5.505, 10.465, 22.907], [5.502, 9.095, 21.434], [1.965, 7.871, 17.596], [3.752, 0.002, 20.95], [7.443, 4.197, 17.307], [0.257, 2.727, 21.145], [3.748, 6.505, 22.528], [2.005, 3.844, 21.43], [2.459, 1.967, 16.909], [0.256, 0.005, 20.946], [0.251, 7.979, 21.138], [5.508, 2.407, 22.953], [1.997, 7.657, 22.957], [0.314, 1.635, 17.152], [7.125, 7.124, 17.676], [5.575, 9.62, 19.346], [3.756, 1.258, 22.534], [3.682, 8.866, 17.335], [8.886, 9.291, 19.231], [8.456, 1.648, 15.935], [2.007, 2.407, 22.961], [5.503, 7.655, 22.956], [1.898, 0.38, 15.574], [5.524, 4.511, 19.129], [7.25, 6.508, 22.523], [4.153, 0.736, 16.909], [7.247, 5.253, 20.938], [8.808, 8.139, 17.336], [9.003, 9.095, 21.43], [0.257, 1.256, 22.534], [9.04, 1.351, 18.887], [1.906, 8.241, 15.599], [6.442, 1.005, 15.931], [7.259, 2.728, 21.14], [8.998, 7.657, 22.954], [6.412, 1.712, 17.948], [2.488, 4.239, 13.105], [2.001, 9.095, 21.431], [3.75, 7.978, 21.143], [0.287, 9.177, 17.588], [3.617, 6.323, 17.187], [2.001, 5.215, 22.904], [9.006, 2.408, 22.96], [9.477, 9.306, 15.372], [0.251, 6.509, 22.527], [10.13, 4.153, 12.093], [0.252, 8.0, 14.78], [0.627, 8.486, 13.119], [3.805, 3.405, 17.583], [5.695, 3.406, 17.476], [0.205, 5.199, 18.977], [4.079, 6.342, 15.707], [5.766, 2.897, 15.601], [9.345, 6.559, 18.685], [4.434, 0.174, 13.146], [5.159, 7.698, 12.048], [4.37, 7.555, 14.753], [4.778, 5.898, 10.094], [7.34, 9.867, 17.015], [10.405, 4.402, 17.144], [0.21, 5.483, 16.078], [5.359, 4.022, 14.555], [10.219, 1.396, 13.659]]}, "run_times": ["melt and quench of 2 cells with the learned potential PET-MAD, 64 runs (162 atoms): 2,162 to 5,181 s each on 4 vCPUs (AMD EPYC, Intel Xeon).", "r²SCAN relaxation, 127 runs (162 atoms): 99 to 544 s each on 16 vCPUs (AMD EPYC, Intel Xeon).", "HSE06 single point, 4 runs (162 atoms): 390 to 727 s each on 16 vCPUs (AMD EPYC, Intel Xeon)."]}